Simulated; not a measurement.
{"formula": "RhCu", "space_group": "P4/nmm", "property": "band gap", "method": {"name": "HSE06, without phonons or spin–orbit coupling", "program": "dft", "known_error": "In our tests HSE06 closed several narrow gaps, of up to 0.3 eV, and an optical one of 0.75 eV. A zero can also be false where the real crystal has a lower symmetry."}, "caution": "The crystal's structure or ground state is in some doubt; see the notes after the results.", "structure": {"origin_choice": 2, "cell": {"a": 2.685, "c": 7.053}, "sites": [["Rh", "2c", 0.25, 0.25, 0.129], ["Cu", "2c", 0.25, 0.25, 0.6139]], "relaxed_in": "r²SCAN", "starting_structure": "a calculated one from the Alexandria database"}, "values": {"band_gap_eV": 0.0}, "ground_state": {"method": "r²SCAN", "program": "dft", "energy_above_hull_meV_per_atom": 35, "band_gap_eV": 0.0, "magnetic_order": "none"}, "notes_on_the_results": {"notes": ["The remaining notes are on the crystal's structure and ground state.", "Learned potentials relaxed some other structures of this formula and put them higher, and DFT didn't calculate them, so one may still be lower."]}, "run_times": {"this_property": ["HSE06 single point with band energies (4 atoms, 288 k-points, bands at 7 k-points): 11 s on 16 vCPUs (AMD EPYC)."]}}